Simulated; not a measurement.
{"formula": "TcH2Br6", "space_group": "C2/c", "property": "refractive index and optical absorption", "method": {"name": "r²SCAN+rVV10 by independent particles, moved to HSE06's gap, without excitons, local fields, phonons or spin–orbit coupling", "program": "dft", "known_error": "We have no test on magnets, and in our tests on 54 other crystals with direct gaps over 1.2 eV, it missed the refractive index measured below the gap by 3% on average."}, "notes": ["In a magnet one shift for all transitions is crude, and those within an ion's own shell, which colour many such crystals, are missing. Its magnetic order, with its orbitals, has less symmetry than the given structure, and so adds to any difference between polarisations. Domains, or warmth, would average that part out. Local fields would lower the index and the absorption most for light polarised perpendicular to its chains.", "The onsets share the error of HSE06's gap. In our one test on a magnet of a 4d or 5d metal HSE06's gap was about 2 eV wider than the measured one, and in 44 magnetic insulators of 3d metals it missed by 0.7 eV on average.", "The remaining notes are on the crystal's structure and ground state.", "Without a U, the gap in r²SCAN+rVV10 of a compound with moments on an open d shell can be several times too narrow.", "r²SCAN+rVV10 can choose the wrong magnetic order, or give one to a crystal that really has none."], "structure": {"cell": {"a": 13.006, "b": 11.528, "c": 6.305, "beta": 97.81}, "sites": [["Tc", "4e", 0, 0.093, 0.25], ["H", "8f", 0.1251, 0.4774, 0.8021], ["Br", "8f", 0.1111, 0.0738, 0.6103], ["Br", "8f", 0.1165, 0.2351, 0.1337], ["Br", "8f", 0.1277, 0.406, 0.6141]], "relaxed_in": "r²SCAN+rVV10", "starting_structure": "a calculated one from the Alexandria database"}, "values": {"refractive_index_at_long_wavelengths": 2.13, "electronic_permittivity": 4.54, "refractive_index_at_589_nm": 2.33, "refractive_index_at_589_nm_by_polarisation": {"at 25° from a": 2.25, "at 7° from b": 2.32, "at 18° from c": 2.43}, "birefringence_at_long_wavelengths": 0.148, "birefringence_at_589_nm": 0.178, "abbe_number": null, "onset_of_direct_absorption_at_1_per_μm_eV": 2.45, "onset_above_band_gap_eV": 0.04, "onset_of_direct_absorption_at_10_per_μm_eV": 2.68, "direct_absorption_at_589_nm_per_μm": 0, "efficiency_of_an_ideal_solar_cell_0.5_μm_thick_by_direct_absorption_percent": 13.0}, "ground_state": {"method": "r²SCAN+rVV10", "program": "dft", "energy_above_hull_meV_per_atom": 15, "magnetic_order": "antiferromagnetic"}, "notes_on_the_results": {"notes": ["Every transition is moved up by 0.86 eV, which makes the least direct gap 2.41 eV, as in HSE06. That is also its band gap.", "The transition across r²SCAN+rVV10's least direct gap is forbidden or nearly so: its Kane energy 2|p|²/m is under 0.01 eV. The first transition at that point whose mean Kane energy is 1 eV or more lies 2.32 eV higher.", "Some polarisation reaches 1 per μm at 2.43 eV, and at 2.57 eV all of them do, a spread of 0.14 eV. The first polarisation lies at 31° from a and the last at 41° from c, 89° apart.", "Up to 9 eV, the mean ε₂, smoothed by 0.1 eV, has 6 peaks, of which the lowest in energy and the most prominent are 4.1 at 3.2 eV, 3.4 at 5.4 eV, 3.5 at 6.0 eV and 2.9 at 7.9 eV.", "The mean index rises by 0.3613 from 656 to 486 nm, for an Abbe number of 3.7, which doesn't count, since the crystal absorbs at or near those wavelengths.", "Sunlight (AM1.5G) offers 7.4 mA/cm² above the band gap of 2.41 eV, of which a film 500 nm thick on a mirror, with no reflection at its front, absorbs 6.7. With only the radiative loss of a perfect absorber with that gap, a film's efficiency would be 13.0%."]}, "run_times": {"this_property": ["HSE06 single point with band energies (36 atoms, 6 k-points, bands at 8 k-points, spin-polarised): 48 s on 32 vCPUs (AMD EPYC).", "r²SCAN+rVV10 single point with independent-particle optics (36 atoms, 54 k-points, 306 bands, k·p interpolation between the k-points, spin-polarised): 8.8 min on 16 vCPUs (Intel Xeon).", "r²SCAN+rVV10 single point with independent-particle optics (36 atoms, 54 k-points, 1 k-point for the optics, 83 empty bands, spin-polarised): 3.8 min on 16 vCPUs (Intel Xeon).", "Together these used 3.8 vCPU-hours."]}}